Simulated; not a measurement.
{"formula": "KCoHfSe3", "space_group": "P2_1/m", "property": "relaxed structure and formation energy", "method": {"name": "r²SCAN", "program": "dft", "known_error": "On compounds other than oxides and halides in our tests, it missed measured formation enthalpies by 0.06 eV per atom and volumes by 1.6% on average. Its competing phases and elements may have used any of our builds. Put on one zero, their energies agreed within 0.13 meV per atom in nine of ten, but about one magnetic run in fifty ended in another state."}, "notes": ["A learned potential took the relaxation's first steps, and DFT finished it. No distortion of lower symmetry was looked for, except any that an order of spins or orbitals brings, so the crystal may be unstable against one.", "The values with spin–orbit coupling rest on a further run, with no atom moved and the spins started along c. All the others leave it out.", "The hull is built from a list of measured and predicted phases of these elements, in the same method. Most of those were relaxed by a learned potential and then loosely by DFT, which in a few left the potential's cell as it was.", "In our tests the cohesive energies of 22 transition metals missed by 0.4 eV per atom on average, and a compound carries its elements' errors in proportion.", "A label such as Se1 counts that element's sites, in the structure's order.", "Our list of phases has no other structure of this formula, so none was compared.", "r²SCAN's large moments can open a gap in a chalcogenide or pnictide of Fe, Co or Ni that is really a metal, as FeSe is, though a real gap may also be over twice as wide.", "r²SCAN can choose the wrong magnetic order, or give one to a crystal that really has none."], "caution": "Some of these results are doubtful; see the notes after them.", "structure": {"cell": {"a": 8.768, "b": 3.83, "c": 9.566, "beta": 112.06}, "sites": [["K", "2e", 0.2268, 0.25, 0.251], ["Co", "2e", 0.081, 0.25, 0.602], ["Hf", "2e", 0.6912, 0.25, 0.1674], ["Se", "2e", 0.1112, 0.25, 0.8636], ["Se", "2e", 0.536, 0.25, 0.8553], ["Se", "2e", 0.7778, 0.25, 0.4605]], "relaxed_in": "r²SCAN", "before_relaxation": {"source": "a calculated one from the Alexandria database", "space_group": "P2_1/m", "cell": {"a": 8.944, "b": 3.789, "c": 9.627, "beta": 113.65}, "sites": [["K", "2e", 0.2219, 0.25, 0.2446], ["Co", "2e", 0.0812, 0.25, 0.5912], ["Hf", "2e", 0.6916, 0.25, 0.1697], ["Se", "2e", 0.1116, 0.25, 0.8554], ["Se", "2e", 0.5364, 0.25, 0.8548], ["Se", "2e", 0.7865, 0.25, 0.4687]]}}, "values": {"formation_energy_eV_per_atom": -1.245, "energy_above_hull_meV_per_atom": 0, "cohesive_energy_eV_per_atom": 4.5, "band_gap_eV": 0.67, "gap_is_direct": false, "least_direct_gap_eV": 0.82, "density_g_per_cm3": 5.73, "volume_Å3_per_atom": 24.81, "magnetic_order": "antiferromagnetic", "kind_of_order_is_decided_in_this_method": true, "net_moment_μB_per_formula_unit": 0.0, "formation_energy_with_spin_orbit_eV_per_atom": -1.243, "band_gap_with_spin_orbit_eV": 0.67, "dimensions_of_bonding": 3, "is_polar": false, "nearest_neighbours_Å": {"Co–Se": 2.42, "Hf–Se": 2.61, "K–Se": 3.26}, "neighbours": {"K": "7 Se at 3.26 to 3.45 Å", "Co": "4 Se (1 at 2.42, 2 at 2.47 and 1 at 2.49 Å), 2 Co at 2.72 Å and 2 Hf at 3.04 Å [CoSe₄ tetrahedron, angles 102 to 113°]", "Hf": "6 Se at 2.61 to 2.78 Å and 2 Co at 3.04 Å [HfSe₆ octahedron, angles 82 to 100°]", "Se1": "1 Co at 2.42 Å, 2 Hf at 2.67 Å and 3 K (2 at 3.35 and 1 at 3.45 Å)", "Se2": "3 Hf (2 at 2.71 and 1 at 2.78 Å) and 2 K at 3.26 Å", "Se3": "3 Co (2 at 2.47 and 1 at 2.49 Å), 1 Hf at 2.61 Å and 2 K at 3.37 Å"}, "shortest_distances_of_other_pairs_Å": {"K–K": 3.83, "Hf–Hf": 3.83, "K–Co": 3.97}, "lowest_mixture_of_other_formulas": [{"formula": "K2HfSe3", "space_group": "C2/m", "share_of_atoms": 0.5, "formation_energy_eV_per_atom": -1.571, "structure_is_from": "OQMD"}, {"formula": "HfSe2", "space_group": "P-3m1", "share_of_atoms": 0.25, "formation_energy_eV_per_atom": -1.554, "structure_is_from": "the Materials Project"}, {"formula": "CoSe", "space_group": "F-43m", "share_of_atoms": 0.167, "formation_energy_eV_per_atom": -0.304, "structure_is_by_analogy": true}, {"formula": "Co", "share_of_atoms": 0.083}], "energy_above_that_mixture_meV_per_atom": -21}, "notes_on_the_results": {"notes": ["Through its 4 Se, Co shares edges with 2 Co and 2 Hf, and corners with 2 Co (Co–Se–Co 102°) and 1 Hf. Through its 6 Se, Hf shares edges with 2 Co and 4 Hf, and a corner with 1 Co. That count leaves out K.", "The formation energy is relative to bcc K, ferromagnetic fcc Co (lower in r²SCAN than its usual form), hcp Hf and trigonal Se.", "Against the structure on which the magnetic orders were first compared, the lowest one's relaxation strains the crystal by up to 1.2% and shifts atoms by up to 0.14 Å.", "The band gap is indirect, from a point near k = (0.44, 0.1, −0.44) to the zone-boundary point k = (0, 0, 0.5). The least direct gap lies at a point near k = (0.02, 0, 0.25). Here k is in the reciprocal axes of the conventional cell."]}, "run_times": {"relaxation_and_ground_state": ["The learned potential PET-OMat, first guess at the structure, which DFT may not use (12 atoms): 9 s on 4 vCPUs (AMD EPYC).", "r²SCAN single point, 6 runs (12 atoms): from 11 s (40 k-points, light settings) to 42 s (40 k-points, spin-polarised, light settings) on 4 vCPUs (Intel Xeon), summing to 2.8 min.", "r²SCAN single point, 11 runs (spin-polarised): from 18 s (24 atoms, 20 k-points, light settings) to 85 s (24 atoms, 72 k-points) on 16 vCPUs (Intel Xeon), summing to 6.0 min.", "r²SCAN relaxation, 3 runs (spin-polarised, 7 steps): from 30 s (12 atoms, 72 k-points) to 2.4 min (24 atoms, 36 k-points) on 16 vCPUs, summing to 3.5 min.", "r²SCAN single point with band energies, 4 runs (12 atoms, spin-polarised): from 28 s (40 k-points, bands at 16 k-points) to 1.8 min (144 k-points, bands at 150 k-points) on 16 vCPUs, summing to 4.2 min.", "r²SCAN+SOC single point with band energies (12 atoms, 40 k-points, bands at 16 k-points): 66 s on 16 vCPUs (Intel Xeon).", "Together these used 4.2 vCPU-hours."]}}